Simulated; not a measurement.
{"material": "amorphous Zn₄₉Ga₂₃Sn₂₁In₇ oxide", "family": "amorphous oxide semiconductors", "design": {"base": "Zn", "second": "Sn", "second_percent": 21, "third": "Ga", "third_percent": 23, "fourth": "In", "fourth_percent": 7}, "nominal_atomic_percent": {"Ga": 9.75, "In": 2.97, "O": 57.63, "Sn": 8.9, "Zn": 20.76}, "method": "One cell of this glass, which learned potentials quenched from the melt and DFT then relaxed. One cell's values scatter about the glass's. Springs kept the hot anions from pairing. So fast a quench leaves more disorder than a real glass has, and the composition may really crystallise or unmix. VASP then calculated the cells in r²SCAN+rVV10 at one k-point, without spin. A cell counts as relaxed if no force is over 0.15 eV/Å. A learned potential proposes how the ions follow a strain or a field, and directions in which it slides are pinned. That can leave one cell's modulus a fifth too high. The moduli are Voigt's averages, an upper bound. Neighbours are counted within 1.32 times the cation's usual distance to its three nearest anions, and their means are over the cations. The mean bond length averages each kind of bond's median. The formation energy is from the elements' crystals and molecules, whose runs had their own cutoff and k-meshes, with no correction. The electrons' responses are plain r²SCAN's. ε∞ is from our DFT code, by perturbation theory on a 3×3×3 mesh, with the cells as VASP had relaxed them. The ions' part of κ is VASP's, with Born charges from a finite field at one k-point. The spectrum is VASP's, of independent electrons on a 3×3×3 mesh, with the empty bands raised by HSE06's shift. Tauc's line is fitted where α is 30,000 to 200,000 per cm, and no gap is given where it ends well below the cells' lowest transitions. The index is at 633 nm, from our DFT code's ε∞, with that spectrum's dispersion.", "check_against_measurements": {"summary": "Against measurements on dense films and bulk glasses of oxides and oxynitrides, this method's mean error, and its root-mean-square error in a change, were: density 1% low and 5% (45 cases); Young's modulus 18% low and 21% (29 cases); index 1% high and 3% (34 cases); dielectric constant κ 3% low and 37% (76 cases); Tauc gap 13% low and 23% (31 cases, and 1 with no value). Over amorphous materials of all sorts, they were 1% high and 2% for 50 bond lengths, and 1% high and 13% for 53 coordination numbers. No formation energy or thermal conductivity was compared. Those cases had ε∞ from VASP's finite field at one k-point, so the index and κ with our DFT code's ε∞ haven't been compared with measurements.", "properties": {"density": {"bar": "met", "least_change_taken_as_resolved": "12%"}, "Young's modulus": {"bar": "missed, with an error in a change of 21% (23% among films), against a bar of 11% and 64% for predicting no change", "least_change_taken_as_resolved": "26%"}, "refractive index": {"bar": "missed, with an error in a change of 4.1% among films, against a bar of 3.5% and 19% for predicting no change", "least_change_taken_as_resolved": "7%"}, "dielectric constant κ": {"bar": "missed, with an error in a change of 37% (45% among films), against a bar of 15% and 90% for predicting no change", "least_change_taken_as_resolved": "57%"}, "mean bond length": {"bar": "missed, with an error in a change of 2.7% among films, against a bar of 2% and 22% for predicting no change", "least_change_taken_as_resolved": "4%"}, "mean coordination number": {"bar": "missed, with an error in a change of 13% (15% among films), against a bar of 10% and 69% for predicting no change", "least_change_taken_as_resolved": "17%"}}}, "atoms_in_the_cell": {"Ga": 9, "In": 3, "O": 56, "Sn": 9, "Zn": 20}, "density_g_per_cm3": 6.027, "youngs_modulus_gpa": 103.366, "mean_coordination": 4.854, "mean_bond_length_angstrom": 2.015, "formation_energy_ev_per_atom": -1.73, "static_dielectric_constant": 13.703, "refractive_index": 2.106, "bulk_modulus_gpa": 107.486, "shear_modulus_gpa": 38.577, "electronic_dielectric_constant": 4.211, "hse06_gap_between_levels_at_gamma_ev": 2.269, "failures": [], "structure_from_the_learned_potential": {"cubic_cell_side_angstrom": 10.554, "positions_angstrom": {"Ga": [[9.34, 6.541, 8.774], [1.936, 7.594, 9.336], [1.873, 1.856, 7.699], [2.918, 2.188, 4.632], [8.423, 7.054, 1.644], [0.997, 6.469, 2.904], [4.408, 7.462, 7.391], [2.494, 4.559, 6.519], [8.107, 10.092, 9.605]], "In": [[10.077, 1.371, 0.22], [1.0, 4.376, 10.363], [0.481, 9.917, 5.136]], "O": [[4.255, 7.959, 10.093], [8.53, 6.074, 7.074], [5.811, 3.975, 6.007], [1.045, 5.528, 6.969], [10.102, 8.116, 5.766], [8.195, 7.159, 10.117], [6.452, 9.46, 9.751], [3.327, 0.839, 8.609], [1.903, 9.053, 10.442], [6.589, 7.633, 1.512], [10.286, 7.164, 1.632], [6.372, 2.739, 1.28], [1.042, 0.157, 7.216], [6.699, 9.824, 4.861], [1.098, 3.0, 6.527], [2.599, 7.25, 2.034], [8.512, 9.951, 7.761], [0.17, 7.715, 8.648], [1.899, 6.89, 4.463], [8.183, 7.937, 3.468], [3.126, 3.528, 0.382], [6.876, 10.448, 2.236], [6.049, 3.721, 8.72], [4.742, 4.918, 2.836], [8.753, 3.07, 6.599], [4.884, 7.483, 4.211], [3.289, 3.533, 7.916], [3.801, 1.37, 5.997], [9.267, 0.521, 5.19], [2.55, 9.464, 5.269], [3.937, 5.989, 6.366], [9.591, 0.665, 2.212], [3.12, 4.036, 4.813], [9.805, 9.879, 10.252], [9.9, 4.85, 9.173], [4.495, 0.649, 0.432], [1.112, 2.321, 9.377], [5.955, 6.758, 8.126], [8.905, 2.9, 3.835], [2.646, 8.024, 7.668], [6.235, 1.072, 7.351], [1.192, 4.707, 2.188], [3.619, 2.046, 2.887], [2.375, 5.888, 9.899], [10.001, 3.31, 0.855], [5.334, 5.565, 0.143], [8.264, 1.454, 9.564], [1.466, 0.891, 0.988], [10.04, 5.602, 4.012], [1.143, 9.314, 3.052], [4.378, 9.589, 2.636], [1.224, 1.514, 4.385], [6.405, 1.839, 4.009], [5.015, 9.208, 7.153], [7.127, 5.628, 4.689], [8.098, 5.231, 1.861]], "Sn": [[6.171, 7.402, 10.049], [4.986, 5.411, 4.743], [8.767, 6.772, 5.075], [8.164, 0.822, 3.562], [5.351, 1.283, 2.203], [6.247, 8.669, 3.22], [2.833, 1.634, 10.413], [3.009, 8.39, 3.678], [9.671, 4.218, 2.557]], "Zn": [[1.283, 7.263, 6.3], [8.169, 1.472, 7.478], [7.486, 3.606, 5.074], [3.708, 6.396, 0.808], [5.178, 10.538, 8.742], [4.988, 2.691, 7.263], [4.265, 4.434, 9.441], [3.053, 9.981, 7.026], [6.95, 9.477, 6.768], [10.222, 2.309, 5.36], [6.254, 4.67, 1.665], [5.527, 0.742, 5.452], [0.96, 0.693, 2.743], [10.147, 4.289, 7.319], [10.478, 9.577, 8.296], [6.79, 5.079, 7.462], [3.632, 9.34, 0.737], [3.086, 3.971, 2.418], [0.463, 8.922, 1.149], [6.938, 2.746, 10.037]]}}, "structure_relaxed_by_dft": {"cubic_cell_side_angstrom": 10.535, "positions_angstrom": {"Ga": [[9.326, 6.543, 8.755], [1.958, 7.586, 9.325], [1.872, 1.866, 7.679], [2.913, 2.178, 4.624], [8.406, 7.036, 1.62], [1.004, 6.46, 2.908], [4.409, 7.455, 7.366], [2.479, 4.564, 6.498], [8.085, 10.053, 9.61]], "In": [[10.052, 1.367, 0.22], [0.995, 4.366, 10.34], [0.477, 9.916, 5.13]], "O": [[4.227, 7.929, 10.058], [8.518, 6.077, 7.053], [5.793, 3.964, 5.978], [1.039, 5.532, 6.995], [10.079, 8.119, 5.746], [8.182, 7.172, 10.102], [6.419, 9.435, 9.747], [3.327, 0.834, 8.589], [1.903, 9.058, 10.419], [6.545, 7.589, 1.51], [10.278, 7.127, 1.611], [6.368, 2.716, 1.283], [1.032, 0.169, 7.196], [6.707, 9.785, 4.848], [1.083, 3.014, 6.502], [2.61, 7.243, 2.038], [8.503, 9.92, 7.766], [0.189, 7.703, 8.626], [1.91, 6.874, 4.479], [8.178, 7.921, 3.436], [3.122, 3.517, 0.38], [6.875, 10.411, 2.215], [6.029, 3.715, 8.695], [4.725, 4.924, 2.814], [8.718, 3.08, 6.595], [4.873, 7.473, 4.215], [3.269, 3.52, 7.896], [3.801, 1.375, 6.001], [9.235, 0.528, 5.198], [2.559, 9.498, 5.245], [3.931, 5.967, 6.364], [9.579, 0.658, 2.214], [3.11, 4.033, 4.787], [9.788, 9.846, 10.256], [9.864, 4.844, 9.172], [4.493, 0.643, 0.422], [1.098, 2.319, 9.358], [5.967, 6.755, 8.099], [8.884, 2.894, 3.827], [2.644, 8.025, 7.64], [6.233, 1.071, 7.335], [1.199, 4.69, 2.196], [3.615, 2.027, 2.879], [2.381, 5.864, 9.883], [9.982, 3.3, 0.856], [5.328, 5.545, 0.129], [8.247, 1.441, 9.553], [1.459, 0.889, 0.984], [10.019, 5.595, 4.013], [1.127, 9.283, 3.054], [4.375, 9.583, 2.637], [1.214, 1.512, 4.38], [6.385, 1.819, 4.003], [5.02, 9.201, 7.128], [7.103, 5.637, 4.682], [8.082, 5.212, 1.851]], "Sn": [[6.15, 7.382, 10.028], [4.969, 5.404, 4.725], [8.746, 6.775, 5.057], [8.147, 0.811, 3.556], [5.343, 1.258, 2.197], [6.236, 8.642, 3.204], [2.827, 1.626, 10.389], [3.004, 8.383, 3.684], [9.658, 4.213, 2.554]], "Zn": [[1.26, 7.264, 6.313], [8.166, 1.468, 7.469], [7.464, 3.601, 5.052], [3.707, 6.364, 0.824], [5.177, 10.534, 8.73], [4.979, 2.687, 7.244], [4.238, 4.436, 9.412], [3.052, 9.973, 7.015], [6.957, 9.445, 6.76], [10.192, 2.319, 5.352], [6.242, 4.648, 1.656], [5.518, 0.709, 5.452], [0.975, 0.692, 2.736], [10.113, 4.289, 7.309], [10.471, 9.572, 8.299], [6.786, 5.059, 7.44], [3.629, 9.316, 0.737], [3.076, 3.949, 2.416], [0.455, 8.909, 1.15], [6.93, 2.748, 10.012]]}}, "run_times": ["r²SCAN response to a field in our DFT code, 4 runs (97 to 99 atoms): 25 to 33 s each on one H100."]}